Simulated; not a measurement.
{"formula": "La4Zn3", "space_group": "R-3m", "property": "electric field gradients and quadrupole couplings", "method": {"name": "r²SCAN", "program": "dft", "known_error": "In our tests on 74 crystals, 83 quadrupole couplings of various elements lay typically 10% from the measured ones, and within 25% four times in five, though small ones can be far off."}, "notes": ["The gradients are for atoms at rest. Vzz is the tensor's principal value of largest size. A coupling is the size of eQVzz/h, for the isotope's tabulated quadrupole moment Q (Stone, IAEA, INDC(NDS)-0833, 2021). A site's number counts its element's sites in the structure's order."], "caution": "Some of these results are doubtful; see the notes after them.", "values": {"sites": {"La1": {"Vzz_1e21_V_per_m2": -8.06, "asymmetry": 0.0, "Vzz_axis": "along c (towards a neighbouring Zn)", "isotope": "139La", "quadrupole_coupling_size_MHz": 40.2, "highest_NQR_line_MHz": 8.61}, "La2": {"Vzz_1e21_V_per_m2": 6.23, "asymmetry": 0.0, "Vzz_axis": "along c (towards a neighbouring Zn)", "isotope": "139La", "quadrupole_coupling_size_MHz": 31.0, "highest_NQR_line_MHz": 6.65}, "Zn1": {"Vzz_1e21_V_per_m2": -0.06, "asymmetry": 0.0, "isotope": "67Zn", "quadrupole_coupling_size_MHz": 0.187, "highest_NQR_line_MHz": 0.056}, "Zn2": {"Vzz_1e21_V_per_m2": 0.18, "asymmetry": 0.0, "isotope": "67Zn", "quadrupole_coupling_size_MHz": 0.536, "highest_NQR_line_MHz": 0.161}}}, "structure": {"cell": {"a": 5.259, "c": 25.366}, "sites": [["La", "6c", 0, 0, 0.1278], ["La", "6c", 0, 0, 0.3797], ["Zn", "3a", 0, 0, 0], ["Zn", "6c", 0, 0, 0.2531]], "relaxed_in": "r²SCAN", "starting_structure": "a calculated one from the Alexandria database"}, "ground_state": {"method": "r²SCAN", "program": "dft", "energy_above_hull_meV_per_atom": 75, "magnetic_order": "none"}, "notes_on_the_results": {"notes": ["At Zn1 and Zn2, a coarser mesh of k-points may change the gradient by up to a quarter, or by 0.04 × 10²¹ V/m² where it is small."]}, "run_times": {"this_property": ["r²SCAN single point with electric field gradients (7 atoms, 2,048 k-points): 14 s on 16 vCPUs (AMD EPYC).", "r²SCAN single point with electric field gradients (7 atoms, 864 k-points): 23 s on 4 vCPUs (AMD EPYC).", "Together these used 5.3 vCPU-minutes."]}}